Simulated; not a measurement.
{"title": "On bare bixbyite In₂O₃(111), one In atom takes 3 Cl and then 2 PMe₃", "sort": "ligand addition", "process": "A model of a step in thermal atomic layer etching. Materials and reagents are varied systematically, so this pair needn't be a known or workable etch.", "surface": "bare bixbyite In₂O₃(111). The reacting atom is one of the top In atoms, chosen for its low coordination. It starts with 5 O as neighbours.", "notation": "Each energy is that of its equation's right side less the left, so it's negative where energy is released. What isn't in square brackets is a gas. PMe₃ is trimethylphosphine.", "series": [{"series": "On oxides, a metal atom takes 3 Cl and then 2 PMe₃", "what_changes": "the surface", "here": "bare bixbyite In₂O₃(111)"}, {"series": "On the (111) face of a bixbyite oxide, a metal atom takes 3 Cl and then 2 PMe₃", "what_changes": "the compound", "here": "In₂O₃"}, {"series": "On bare bixbyite In₂O₃(111), one In atom takes 3 Cl and then 2 of a neutral base", "what_changes": "the ligand", "here": "PMe₃"}, {"series": "On bare bixbyite In₂O₃(111), one In atom takes 3 Cl and then one PMe₃ after another", "what_changes": "their number", "here": 2}], "method": {"slab": "The slab was cut from the bulk crystal, with 3 trilayers, of which the lowest is held. Its back is bare and relaxed. For this record DFT relaxed all but the 40 held atoms of the slab's 120 (In₄₈O₇₂), in a periodic cell of 14.32 by 14.32 Å at 120° (1.78 nm²) that is 27.5 Å high.", "dft": "Plane-wave PAW DFT in our DFT code, with a cutoff of 570 eV (around which the plane waves fade out), the Γ point alone, Gaussian smearing of 0.02 eV and a dipole correction. Each gas is one molecule in a box, at the same cutoff. Structures were converged on r²SCAN+rVV10's own forces, to 0.03 eV/Å unless a doubt says otherwise, by our optimiser, in which a learned potential only chooses the next point. Each energy is then a single point with a search for lower electronic states, magnetic ones included. The values in HSE06-D3(BJ), rev-vdW-DF2, RPBE and ωB97M-V are such single points on r²SCAN+rVV10's structures, and not those methods' own minima or saddles. RPBE has no dispersion term, so can put a state that dispersion binds, as it does a large adsorbed molecule, far too high.", "search": "Each changed surface was searched with the potential PET-MAD-S 1.6, learned from r²SCAN without spin, with D3(BJ) added, in 480 to 768 relaxations from random starts, short hot dynamics, ligands placed anew, hops of anions and hops of protons. Only forms in which every ligand is whole and bonded to the reacting atom, and no other metal atom has moved by over 1.6 Å, were counted. Those counts include a deeper search, from new starts and with more moves of anions, for the surface with 3 Cl and 1 PMe₃ on its In atom and 3 H on its O atoms, the surface with 3 Cl and 2 PMe₃ on its In atom and 3 H on its O atoms and the surface without its In atom and with 3 H in its place. Some of its starts had the Cl and OH where other ligands' searches had put them. The vacancy was also searched without the limit on moves, which gained 0.1 eV at most. More starts were then made from these states' forms and their relatives' (with other ligands, or more or fewer, on this slab or a like one), and most were first relaxed and ranked with a second learned potential. Such a start led DFT to the given form of [the surface with 3 Cl and 1 PMe₃ on its In atom and 3 H on its O atoms]. This record's counts and times leave out that ranking, and the starts that weren't kept. Molecules' shapes and spins were searched with the learned potential OrbMol-v2. DFT relaxed the lowest one or few of each, and its own lowest is given. A lower form may exist.", "crystal": "The bulk crystal is In₂O₃ in the space group Ia-3, relaxed in r²SCAN+rVV10, with a 3×3×3 mesh of k-points."}, "known_errors": ["This sort of step hasn't been checked against measurements on surfaces.", "A search with twice the effort and another seed led DFT to a form of one of the changed surfaces over 0.1 eV lower in 11 of 46 repeated cases (by up to 1.33 eV). Those repeats were made without any deeper search. On halides, slabs with 1.5 to 2.1 times the atoms changed 12 cases' energies by 0.076 eV on average (2.1% of their mean size), and by at most 0.22. VASP, on the same structures and where it found the same total moments, changed 26 cases' energies by 0.035 eV on average (1.3% of their mean size), and by at most 0.18. A finer k-mesh changed 24 cases' energies by 0.007 eV on average (0.2% of their mean size), and by at most 0.08.", "With two or more ligands on the atom, one search alone can miss a far lower form. ", "Molecules and crystals passed our check of the changes between like cases, against measured or tabulated enthalpies, which include the vibrations that these energies lack. r²SCAN+rVV10's mean errors, with their shares of the enthalpies' mean size, were 0.17 eV (5%) for 19 sublimations of halides, 0.10 eV (9%) for 13 gaseous dimers and adducts, 0.31 eV (33%) for 9 gas reactions that each exchange two to four F for Cl (half of it from InF₃ alone) and 0.33 eV (35%) for 4 reactions that form gaseous acetylacetonates. In the first two groups its values mostly lie above the enthalpies. On r²SCAN+rVV10's structures the four shares were 4, 8, 50 and 52% in HSE06-D3(BJ); 11, 10, 39 and 46% in rev-vdW-DF2; 43, 42, 41 and 53% in RPBE; 4, 5, 35 and 24% in ωB97M-V.", "Energies are electronic ones, extrapolated to no smearing, with no zero-point, thermal or entropy terms and no spin–orbit coupling. They hold for this slab and coverage, and the slab's size wasn't varied for this case.", "These are differences between minima. No barrier was calculated, nor any decomposition of the ligands, and each gas is the one written molecule, though some would condense or form larger ones."], "values": [{"quantity": "energy to take up the last ligand", "definition": "[the surface with 3 Cl and 1 PMe₃ on its In atom and 3 H on its O atoms] + PMe₃ → [the surface with 3 Cl and 2 PMe₃ on its In atom and 3 H on its O atoms]", "eV": {"r²SCAN+rVV10": -0.26, "HSE06-D3(BJ)": -0.46, "rev-vdW-DF2": -0.29, "ωB97M-V": -0.09}}, {"quantity": "energy for the atom to leave with its ligands", "definition": "[the surface with 3 Cl and 2 PMe₃ on its In atom and 3 H on its O atoms] → [the surface without its In atom and with 3 H in its place] + InCl₃(PMe₃)₂", "eV": {"r²SCAN+rVV10": 2.73, "HSE06-D3(BJ)": 2.85, "rev-vdW-DF2": 2.14, "ωB97M-V": 2.83}}, {"quantity": "energy of the whole removal from this site", "definition": "[the starting surface] + 3 HCl + 2 PMe₃ → [the surface without its In atom and with 3 H in its place] + InCl₃(PMe₃)₂", "eV": {"r²SCAN+rVV10": -3.95, "HSE06-D3(BJ)": -4.09, "rev-vdW-DF2": -3.59, "RPBE": -3.1, "ωB97M-V": -3.79}, "agreement": "The 4 methods with dispersion agree on the sign, and span 0.50 eV, or 13% of r²SCAN+rVV10's value. RPBE, without dispersion, has the same sign as r²SCAN+rVV10."}, {"quantity": "energy of the whole removal from the bulk crystal", "definition": "[one In atom's share of the bulk crystal] + 3 HCl + 2 PMe₃ → InCl₃(PMe₃)₂ + 1.5 H₂O", "eV": {"r²SCAN+rVV10": -2.72, "HSE06-D3(BJ)": -2.95, "rev-vdW-DF2": -2.67, "RPBE": -2.79, "ωB97M-V": -2.6}, "agreement": "The 4 methods with dispersion agree on the sign, and span 0.35 eV, or 13% of r²SCAN+rVV10's value. RPBE, without dispersion, has the same sign as r²SCAN+rVV10."}], "notes": ["In the search for the surface with 3 Cl and 1 PMe₃ on its In atom and 3 H on its O atoms, the learned potential met a form 2.44 eV below the given one, in which a ligand was no longer bonded to the reacting atom, and which DFT didn't calculate. That form was passed over, so the state may be metastable.", "With 3 Cl and 1 PMe₃, 1 Cl lies under the surface, and no way there was calculated. So that state's energy isn't that of binding on top.", "With 3 Cl and 1 PMe₃, 2 of the surface's own O have changed site. That state's energy includes this, on which the methods can differ much.", "With 3 Cl and 1 PMe₃, a ligand is mainly bonded to a neighbouring In atom.", "In the search for the surface with 3 Cl and 2 PMe₃ on its In atom and 3 H on its O atoms, the learned potential met a form 1.51 eV below its own lowest, in which a ligand broke up or bonded to another atom than a metal's, and which DFT didn't calculate (DFT met a form 0.30 eV lower in which a ligand was no longer bonded to the reacting atom). That form was passed over, so the state may be metastable.", "With 3 Cl and 2 PMe₃, the In atom has moved 5.1 Å from its site, and is already partly removed."], "states": {"about": "All of these are r²SCAN+rVV10's, unless a key names another method. An atom's number is its place in the cell, and a bonded neighbour is any atom within about 1.3 times the sum of the covalent radii. A slab's gap and edges are those of the whole thin slab at its k-points, surface states and underside included, so they aren't the material's own. Where a molecule has no bound empty level, its LUMO is a state of its box. The dipole is the whole cell's, and is positive where its positive end is on top. Numbers differ from state to state. Positions are those of the reacting atom, its ligands and their bonded neighbours, or of the atoms around a vacancy, with the vacuum along +z.", "each": [{"state": "the starting surface", "formula": "In₄₈O₇₂", "bonded_neighbours_Å": {"In107": "O116 2.10, O78 2.13, O109 2.13, O110 2.15, O89 2.30"}, "bonds_that_tie_it_to_the_surface_Å": {"In107": [2.1, 2.13, 2.13, 2.15, 2.3]}, "bader_charges_e": {"In107": 1.91}, "gap_eV": {"r²SCAN+rVV10": 1.42, "HSE06-D3(BJ)": 2.39}, "band_edges_from_the_vacuum_eV": {"r²SCAN+rVV10": {"highest_filled": -6.51, "lowest_empty": -5.09}, "HSE06-D3(BJ)": {"highest_filled": -7.19, "lowest_empty": -4.8}}, "dipole_e_Å": 0.0, "positions_Å": "O78 5.51 3.12 10.99; O89 3.23 4.23 12.35; In107 5.17 3.21 13.09; O109 6.97 2.15 13.48; O110 5.53 5.29 13.48; O116 3.66 1.83 13.58"}, {"state": "the surface with 3 Cl and 1 PMe₃ on its In atom and 3 H on its O atoms", "formula": "In₄₈PC₃H₁₂O₇₂Cl₃", "other_starts_relaxed_by_dft_lie_higher_by_eV": [0.69, 0.86, 0.86, 1.29], "bonded_neighbours_Å": {"In107": "O116 2.07, O110 2.11, O89 2.26, Cl126 2.65, Cl125 2.99, P127 2.65", "H121": "O109 0.96", "H122": "O78 0.96", "H123": "O120 0.96"}, "bonds_that_tie_it_to_the_surface_Å": {"In107": [2.07, 2.11, 2.26]}, "ligands'_bonds_to_metal_atoms_Å": ["Cl: Cl124–In99 2.73, Cl124–In106 2.63, Cl124–In107 3.09", "Cl: Cl125–In102 2.76, Cl125–In105 2.79, Cl125–In107 2.99", "Cl: Cl126–In55 2.66, Cl126–In60 2.65, Cl126–In107 2.65", "PMe₃: P127–In107 2.65"], "rise_from_its_starting_place_Å": 0.83, "bader_charges_e": {"In107": 1.75, "Cl124": -0.68, "Cl125": -0.71, "Cl126": -0.7, "P127": 1.76, "sum over the ligands": -1.78}, "gap_eV": {"r²SCAN+rVV10": 1.46, "HSE06-D3(BJ)": 2.43}, "dipole_e_Å": 0.95}, {"state": "the surface with 3 Cl and 2 PMe₃ on its In atom and 3 H on its O atoms", "formula": "In₄₈P₂C₆H₂₁O₇₂Cl₃", "other_starts_relaxed_by_dft_lie_higher_by_eV": [0.15, 0.45, 0.45, 0.54, 0.87], "bonded_neighbours_Å": {"In107": "O113 2.21, Cl124 2.45, Cl125 2.68, Cl126 2.69, P140 2.66, P127 2.73", "H121": "O109 1.00", "H122": "O116 0.97", "H123": "O110 0.97"}, "bonds_that_tie_it_to_the_surface_Å": {"In107": [2.21]}, "ligands'_bonds_to_metal_atoms_Å": ["Cl: Cl124–In107 2.45", "Cl: Cl125–In96 2.60, Cl125–In107 2.68", "Cl: Cl126–In99 2.51, Cl126–In107 2.69", "PMe₃: P127–In107 2.73", "PMe₃: P140–In107 2.66"], "rise_from_its_starting_place_Å": 2.74, "bader_charges_e": {"In107": 1.56, "Cl124": -0.66, "Cl125": -0.67, "Cl126": -0.66, "P127": 1.7, "P140": 1.72, "sum over the ligands": -1.45}, "gap_eV": {"r²SCAN+rVV10": 1.51, "HSE06-D3(BJ)": 2.5}, "band_edges_from_the_vacuum_eV": {"r²SCAN+rVV10": {"highest_filled": -5.85, "lowest_empty": -4.34}, "HSE06-D3(BJ)": {"highest_filled": -6.58, "lowest_empty": -4.08}}, "dipole_e_Å": 0.65, "positions_Å": "In96 5.45 -2.81 12.68; In99 7.18 0.04 12.88; In107 5.49 -1.09 15.83; O109 6.97 2.22 13.19; O110 5.50 5.58 13.58; O113 5.26 -0.82 13.64; O116 3.56 1.73 13.69; H121 6.45 2.60 12.42; H122 4.26 2.24 13.26; H123 5.47 4.65 13.32; Cl124 6.46 -1.53 18.03; Cl125 6.27 -3.53 15.04; Cl126 7.94 -0.12 15.27; P127 3.35 -2.61 16.58; C128 3.79 -3.48 18.11; C129 1.74 -1.86 16.97; C130 2.95 -4.00 15.46; H131 3.93 -2.76 18.92; H132 3.00 -4.19 18.37; H133 4.74 -4.00 17.97; H134 1.35 -1.38 16.07; H135 1.87 -1.11 17.76; H136 1.04 -2.62 17.32; H137 1.88 -4.23 15.50; H138 3.26 -3.77 14.44; H139 3.52 -4.88 15.77; P140 4.52 1.25 16.65; C141 2.72 1.53 16.48; C142 5.43 2.70 16.05; C143 4.76 1.35 18.45; H144 2.29 0.97 15.66; H145 2.53 2.59 16.31; H146 2.23 1.24 17.41; H147 5.64 2.62 14.99; H148 4.87 3.61 16.26; H149 6.38 2.73 16.58; H150 4.24 0.54 18.95; H151 5.82 1.25 18.68; H152 4.39 2.31 18.82"}, {"state": "PMe₃", "formula": "PC₃H₉", "bader_charges_e": {"P1": 1.6}}, {"state": "the surface without its In atom and with 3 H in its place", "formula": "In₄₇H₃O₇₂", "other_starts_relaxed_by_dft_lie_higher_by_eV": [0.07, 0.17], "bonded_neighbours_Å": {"H120": "O108 1.00", "H121": "O109 0.97", "H122": "O115 0.96", "O108": "H120 1.00, In106 2.19, In99 2.20", "O78": "In60 2.15, In55 2.18, In63 2.21", "O89": "In102 2.10, In105 2.11, In63 2.19", "O109": "H121 0.97, In104 2.14, In102 2.18", "O115": "H122 0.96, In93 2.16, In105 2.16"}, "gap_eV": {"r²SCAN+rVV10": 1.46, "HSE06-D3(BJ)": 2.44}, "dipole_e_Å": 0.03, "positions_Å": "O78 5.58 3.09 11.04; O89 3.15 4.25 12.43; O108 6.95 2.18 13.29; O109 5.50 5.57 13.58; O115 3.37 1.67 13.91; H120 6.40 2.57 12.55; H121 5.46 4.63 13.36; H122 4.22 2.13 13.91"}, {"state": "InCl₃(PMe₃)₂", "formula": "InP₂C₆H₁₈Cl₃", "bonded_neighbours_Å": {"In1": "Cl3 2.45, Cl4 2.45, Cl2 2.45, P18 2.60, P5 2.60"}, "bader_charges_e": {"In1": 1.5, "Cl2": -0.69, "Cl3": -0.69, "Cl4": -0.69, "P5": 1.78, "P18": 1.78}, "homo_lumo_gap_eV": {"r²SCAN+rVV10": 4.78, "HSE06-D3(BJ)": 5.42}, "positions_Å": "In1 8.94 10.98 9.13; Cl2 10.88 10.48 7.71; Cl3 6.70 11.06 8.16; Cl4 9.26 11.42 11.52; P5 9.25 13.52 8.63; C6 8.01 14.55 9.47; C7 10.86 14.15 9.16; C8 9.11 13.91 6.87; H9 8.09 14.38 10.54; H10 7.02 14.24 9.14; H11 8.16 15.61 9.25; H12 10.96 15.21 8.94; H13 10.97 13.98 10.23; H14 11.64 13.59 8.64; H15 9.87 13.35 6.32; H16 9.24 14.98 6.69; H17 8.13 13.59 6.52; P18 8.65 8.45 9.62; C19 10.10 7.72 10.42; C20 7.25 8.10 10.72; C21 8.36 7.47 8.12; H22 10.28 8.24 11.36; H23 9.96 6.65 10.62; H24 10.97 7.86 9.77; H25 6.34 8.48 10.25; H26 7.40 8.62 11.66; H27 7.15 7.02 10.91; H28 8.25 6.41 8.35; H29 7.46 7.84 7.63; H30 9.21 7.61 7.45"}, {"state": "HCl", "formula": "HCl", "bonded_neighbours_Å": {"H1": "Cl2 1.28"}, "bader_charges_e": {"H1": 0.29, "Cl2": -0.29}}, {"state": "H₂O", "formula": "H₂O", "bonded_neighbours_Å": {"H1": "O2 0.96"}, "bader_charges_e": {"H1": 0.57, "O2": -1.14}}]}, "run_times": ["r²SCAN+rVV10 relaxation in our DFT code, with the learned potential PET-MAD choosing the steps, 23 runs (120 to 152 atoms): 43 to 872 s each on 16 vCPUs (AMD EPYC, AMD EPYC 9755, Intel Xeon, Intel Xeon 6975P-C).", "r²SCAN+rVV10 single point in our DFT code, with a search for lower electronic states, 23 runs (120 to 152 atoms): 70 to 322 s each on 16 vCPUs (AMD EPYC, AMD EPYC 9755, Intel Xeon).", "search for low forms with the learned potential PET-MAD and D3(BJ), 23 runs (122 to 152 atoms): 722 to 8,213 s each on 16 vCPUs (AMD EPYC, Intel Xeon).", "search for low forms with the learned potential PET-MAD and D3(BJ), 2 runs (120 to 122 atoms): 1,525 to 2,192 s each on 32 vCPUs (AMD EPYC).", "rev-vdW-DF2 single point in our DFT code, with a search for lower electronic states, 5 runs (120 to 152 atoms): 56 to 150 s each on 16 vCPUs (AMD EPYC, AMD EPYC 9755, Intel Xeon).", "RPBE single point in our DFT code, with a search for lower electronic states, 5 runs (120 to 152 atoms): 35 to 131 s each on 16 vCPUs (AMD EPYC, AMD EPYC 9755, Intel Xeon).", "HSE06-D3(BJ) single point in our DFT code, with a search for lower electronic states, 3 runs (120 to 139 atoms): 15 to 20 s each on one H100.", "ωB97M-V single point in our DFT code, with a search for lower electronic states, 2 runs (120 to 122 atoms): 31 to 50 s each on one H200.", "ωB97M-V single point in our DFT code, with a search for lower electronic states, 2 runs (122 to 139 atoms): 39 to 68 s each on one H100.", "HSE06-D3(BJ) single point in our DFT code, with a search for lower electronic states (152 atoms): 883 s on 16 vCPUs (AMD EPYC).", "ωB97M-V single point in our DFT code, with a search for lower electronic states (152 atoms): 1,660 s on 16 vCPUs (Intel Xeon).", "search for a molecule's low forms with the learned potential OrbMol-v2, 4 runs (2 to 30 atoms): 8 to 135 s each on 8 vCPUs (AMD EPYC).", "r²SCAN+rVV10 relaxation of a molecule in our DFT code, with the learned potential OrbMol-v2 choosing the steps, 4 runs (2 to 30 atoms): 13 to 71 s each on 16 vCPUs (AMD EPYC).", "r²SCAN+rVV10 single point of a molecule in our DFT code, with a search for lower electronic states, 3 runs (2 to 13 atoms): 32 to 38 s each on 8 vCPUs (AMD EPYC).", "rev-vdW-DF2 single point of a molecule in our DFT code, with a search for lower electronic states, 3 runs (2 to 13 atoms): 18 to 22 s each on 8 vCPUs (AMD EPYC).", "RPBE single point of a molecule in our DFT code, with a search for lower electronic states, 3 runs (2 to 13 atoms): 9 to 13 s each on 8 vCPUs (AMD EPYC).", "HSE06-D3(BJ) single point of a molecule in our DFT code, with a search for lower electronic states, 3 runs (2 to 13 atoms): 17 to 32 s each on 8 vCPUs (AMD EPYC).", "ωB97M-V single point of a molecule in our DFT code, with a search for lower electronic states, 3 runs (2 to 13 atoms): 60 to 83 s each on 8 vCPUs (AMD EPYC).", "HSE06-D3(BJ) single point in our DFT code, with a search for lower electronic states (122 atoms): 17 s on one H200.", "r²SCAN+rVV10 single point of a molecule in our DFT code, with a search for lower electronic states (30 atoms): 76 s on 16 vCPUs (AMD EPYC).", "rev-vdW-DF2 single point of a molecule in our DFT code, with a search for lower electronic states (30 atoms): 42 s on 16 vCPUs (AMD EPYC).", "RPBE single point of a molecule in our DFT code, with a search for lower electronic states (30 atoms): 33 s on 16 vCPUs (AMD EPYC).", "HSE06-D3(BJ) single point of a molecule in our DFT code, with a search for lower electronic states (30 atoms): 17 s on one H200.", "ωB97M-V single point of a molecule in our DFT code, with a search for lower electronic states (30 atoms): 37 s on one H200.", "r²SCAN+rVV10 single point of the bulk crystal in our DFT code, with a search for lower electronic states (40 atoms): 20 s on 16 vCPUs (AMD EPYC).", "rev-vdW-DF2 single point of the bulk crystal in our DFT code, with a search for lower electronic states (40 atoms): 20 s on 16 vCPUs (Intel Xeon).", "RPBE single point of the bulk crystal in our DFT code, with a search for lower electronic states (40 atoms): 14 s on 16 vCPUs (Intel Xeon).", "HSE06-D3(BJ) single point of the bulk crystal in our DFT code, with a search for lower electronic states (40 atoms): 23 s on one H100.", "ωB97M-V single point of the bulk crystal in our DFT code, with a search for lower electronic states (40 atoms): 45 s on one H200."]}